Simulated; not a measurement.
{"formula": "NiTeSe2", "space_group": "P1", "property": "magnetic ground state among collinear orders", "method": {"name": "r²SCAN", "program": "our DFT code", "known_error": "On metals of V to Ni other than oxides and halides in our tests, it told rightly whether a magnet has a net moment or is an antiferromagnet in 82 of 96, made strong magnets' net moments 14% too large on average, and gave moments to 13 of 22 that have no magnetic order. Its competing phases and elements may have used any of our builds. Put on one zero, their energies agreed within 0.13 meV per atom in nine of ten, but about one magnetic run in fifty ended in another state."}, "notes": ["The moments are spins alone, and a site's is that within a sphere whose radius is about 0.4 of its atom's shortest bond.", "A label such as Ni1 counts that element's sites, in the structure's order.", "The values with spin–orbit coupling rest on a further run, with no atom moved and the spins started along c. All the others leave it out.", "Plain r²SCAN's moments in the antiferromagnetic metals that we tested were about right where the measured ones are large, but 1 to 2 μB too high where those are about 2 μB or less. Plain r²SCAN also gives moments, small or large, to many metals that have no magnetic order.", "Without a U, r²SCAN can turn an insulating sulfide or selenide with moments into a metal, as r²SCAN did GaV₄S₈ in our tests, though most such metals had no gap in HSE06 either."], "caution": "Some of these results are doubtful; see the notes after them.", "values": {"magnetic_order": "antiferromagnetic", "kind_of_order_is_decided_in_this_method": true, "net_moment_μB_per_formula_unit": 0.0, "site_moments_μB": {"Ni1": [0.07, -0.07], "Ni2": [0.71, -0.71]}, "with_spin_orbit": {"sizes_of_spin_moments_μB": {"Ni": {"from": 0.06, "to": 0.72}}}, "without_it_on_the_same_k_points": {"sizes_of_spin_moments_μB": {"Ni": {"from": 0.05, "to": 0.72}}}, "list_of_orders": [{"order": "the ground state's order (spins opposed in all of the Ni2–Ni2 pairs at 5.18 Å, none at 6.10 Å and none at 6.45 Å)", "energy_meV_per_magnetic_atom": -12.0}, {"order": "spins opposed in all of the Ni1–Ni2 pairs at 4.23 Å, all at 4.59 Å, all at 4.78 Å, none of the Ni2–Ni2 pairs at 5.18 Å, all at 6.10 Å and none at 6.45 Å (0.3 μB on Ni)", "energy_meV_per_magnetic_atom": -3.9}, {"order": "spins opposed in none of the Ni2–Ni2 pairs at 5.18 Å, all at 6.10 Å and all at 6.45 Å (0.3 μB on only half of the Ni)", "energy_meV_per_magnetic_atom": -1.9}, {"order": "no moments", "energy_meV_per_magnetic_atom": 0}]}, "structure": {"cell": {"a": 5.173, "b": 6.144, "c": 6.471, "alpha": 61.76, "beta": 86.61, "gamma": 87.8}, "sites": [["Ni", "1a", 0, 0, 0], ["Ni", "1a", 0.4857, 0.6568, 0.6842], ["Te", "1a", 0.7047, 0.0398, 0.6705], ["Te", "1a", 0.7864, 0.3745, 0.0126], ["Se", "1a", 0.1784, 0.638, 0.9865], ["Se", "1a", 0.3029, 0.9666, 0.2964], ["Se", "1a", 0.3008, 0.286, 0.6898], ["Se", "1a", 0.6722, 0.736, 0.2884]], "relaxed_in": "r²SCAN", "starting_structure": "a calculated one from the Alexandria database"}, "ground_state": {"method": "r²SCAN", "program": "our DFT code", "energy_above_hull_meV_per_atom": 101}, "repeats": [{"of": "relaxation and ground state", "report": ["VASP relaxed NiTeSe₂ again in r²SCAN, from our DFT code's structure and magnetic order, with VASP's own PAW files and energies of the elements. Our DFT code's values are in brackets.", "It has space group P1, with a = 5.168 Å (5.173 Å), b = 6.143 Å (6.144 Å), c = 6.474 Å (6.471 Å), α = 61.76° (61.76°), β = 86.59° (86.61°), γ = 87.73° (87.80°), and no atom shifted by more than 0.006 Å within the cell.", "Formation energy: −0.144 eV per atom (−0.143).", "Volume: 22.59 Å³ per atom (22.61).", "Gap: 0.00 eV (0.00).", "Largest site moment: 0.73 μB (0.71).", "The repeat ended in the magnetic order that it was started in.", "The repeat started only from the ground state's magnetic order, so it doesn't test which order is lowest."], "run_times": {"this_calculation": ["The learned potential PET-OMat, finite-difference Hessian to precondition DFT's relaxation (16 atoms): 8 s on 4 vCPUs (Intel Xeon).", "VASP, r²SCAN relaxation (16 atoms, 288 k-points, spin-polarised, 4 steps): 2.4 h on 32 vCPUs (AMD EPYC).", "VASP, r²SCAN single point with band energies (16 atoms, 288 k-points, bands at 194 k-points, spin-polarised): 49 min on 32 vCPUs (Intel Xeon).", "Together these used 103 vCPU-hours."]}}], "notes_on_the_results": {"notes": ["By their coarse meshes of k-points, the list's energies can be several meV off.", "Spins are opposed in all of the Ni2–Ni2 pairs at 5.17 Å and in none at 6.14 Å. The spins form alternating (100) layers, 5.2 Å apart. Only some starts reach its moments, and DFT often gives such a metal moments that the real one lacks, so this one's may not be real.", "This is the lowest state found from 12 collinear starts. The list's distances and energies, per magnetic atom, are from rougher runs with fewer k-points, on the structure relaxed from parallel spins. With the two compared states relaxed and with the full k-points, this state lies 23 meV per magnetic atom below the state without moments. The list leaves out further states, from −1.2 up. The atoms that count as magnetic here are half of the Ni."]}}